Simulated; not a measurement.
{"formula": "Sc3Cu4Ge2Si2", "space_group": "Immm", "property": "orbital make-up of the electronic states", "method": {"name": "r²SCAN, with Löwdin's projections of the states", "program": "our DFT code", "known_error": "In our tests on 61 crystals, our DFT code and VASP agreed within 0.05 eV on a centre and 1 point on a share nine times in ten, but another choice of orbitals often changes a share by 10 to 60% of itself, and typically moves a centre by 0.1 eV, or by 0.3 for an early metal's d and 0.7 for a metal's p."}, "notes": ["Our DFT code projects the states on free atoms' orbitals, made orthogonal by Löwdin's method, and our own script averages over energy, so counts and shares are approximate.", "A shell's centre is the mean energy of the middle 80% of its filled states, over all its element's atoms, and its marks are the means around their 10% and 90% points. Its count includes its share of the bonds, so a formally empty shell has one too.", "Energies are from the Fermi level, and states are counted down to −12 eV, or −17 for Sc 3d, Ge 4s, Ge 4p and Si 3p. A shell may have gaps between its marks, so its centre is a mean and needn't be a level. Weight in a distant band can pull a mark far out, and the centre too.", "Densities of states are of both spins, and are converged to about 5%, except beside narrow peaks and in dips. Those at the Fermi level are averaged over about 0.1 eV, so beside a steep edge they take in its tail.", "The rest of the states lies in shells that aren't named, such as most elements' outer s, or in no orbital, as between the atoms. Most metals' empty p shells aren't projected on, so their neighbours' counts and shares take in part of that weight.", "The d shell of Sc is wide enough to take in part of the neighbours' states, so its weight in the filled states and at the Fermi level can be too high."], "structure": {"cell": {"a": 3.954, "b": 6.444, "c": 13.167}, "sites": [["Sc", "2a", 0, 0, 0], ["Sc", "4j", 0.5, 0, 0.3726], ["Cu", "8l", 0, 0.3061, 0.3232], ["Ge", "4h", 0, 0.1948, 0.5], ["Si", "4i", 0, 0, 0.2166]], "relaxed_in": "r²SCAN", "starting_structure": "a calculated one from the Open Quantum Materials Database"}, "values": {"filled_shells": {"Sc 3d": {"electrons_per_atom": 2.0, "centre_eV": -2.29, "lower_mark_eV": -6.9, "upper_mark_eV": -0.4}, "Cu 3d": {"electrons_per_atom": 9.7, "centre_eV": -3.81, "lower_mark_eV": -4.9, "upper_mark_eV": -2.6}, "Ge 4s": {"electrons_per_atom": 1.4, "centre_eV": -9.16, "lower_mark_eV": -11.0, "upper_mark_eV": -4.9}, "Ge 4p": {"electrons_per_atom": 3.3, "centre_eV": -3.14, "lower_mark_eV": -6.3, "upper_mark_eV": -1.1}, "Si 3p": {"electrons_per_atom": 3.5, "centre_eV": -3.54, "lower_mark_eV": -6.2, "upper_mark_eV": -0.8}}, "states_at_the_fermi_level_per_eV_per_atom": 0.18, "mean_states_per_eV_per_atom_in_ranges_from_the_fermi_level": {"−1.5 to 0 eV": 0.43, "−0.3 to 0 eV": 0.25, "0 to 0.3 eV": 0.18, "0 to 1.5 eV": 0.36}, "shares_at_the_fermi_level_percent": {"Sc 3d": 49, "Si 3p": 21, "Cu 3d": 14, "Ge 4p": 7, "the rest": 9}, "states_at_the_fermi_level_per_eV_per_atom_of_its_element": {"Sc 3d": 0.32, "Cu 3d": 0.069, "Ge 4s": 0.004, "Ge 4p": 0.074, "Si 3p": 0.2}}, "ground_state": {"method": "r²SCAN", "program": "our DFT code", "energy_above_hull_meV_per_atom": 0, "magnetic_order": "none"}, "notes_on_the_results": {"notes": ["Within 1.5 eV of the Fermi level the density of states, per eV and atom and averaged over about 0.1 eV, is highest (0.62) at −1.10 eV. Within 1.5 eV of the Fermi level it is lowest (0.16) at +0.10 eV."]}, "run_times": {"this_property": ["Our DFT code, r²SCAN single point with density of states (11 atoms, 9×9×9 k-mesh, 17×17×17 k-mesh for the density of states): 58 s on 16 vCPUs (AMD EPYC)."]}}